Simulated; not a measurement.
{"formula": "Rb2FeTe3O12", "space_group": "R-3m", "property": "relaxed structure and formation energy", "method": {"name": "r²SCAN", "program": "our DFT code", "known_error": "On oxides and halides in our tests, it missed measured formation enthalpies by 0.07 eV per atom and volumes by 1% on average. Its competing phases and elements may have used any of our builds. Put on one zero, their energies agreed within 0.13 meV per atom in nine of ten, but about one magnetic run in fifty ended in another state."}, "notes": ["A learned potential took the relaxation's first steps, and DFT finished it. No distortion of lower symmetry was looked for, except any that an order of spins or orbitals brings, so the crystal may be unstable against one.", "The values with spin–orbit coupling rest on a further run, with no atom moved and the spins started along c. All the others leave it out. In our tests on six compounds, our DFT code and VASP differed by 0.01 eV per atom on average in the coupling's effect on the formation energy.", "The hull is built from a list of measured and predicted phases of these elements, in the same method. Most of those were relaxed by a learned potential and then loosely by DFT, which in a few left the potential's cell as it was.", "In our tests the cohesive energies of 22 transition metals missed by 0.4 eV per atom on average, and a compound carries its elements' errors in proportion.", "A label such as O1 counts that element's sites, in the structure's order.", "Our list of phases has no other structure of this formula, so none was compared.", "Its gap is called direct or indirect in the zone of the magnetic cell, which is twice as large as the crystal's primitive cell and folds its bands.", "r²SCAN can choose the wrong magnetic order, or give one to a crystal that really has none."], "caution": "Some of these results are doubtful; see the notes after them.", "values": {"formation_energy_eV_per_atom": -1.34, "energy_above_hull_meV_per_atom": 0, "cohesive_energy_eV_per_atom": 3.95, "band_gap_eV": 0.27, "gap_is_direct": false, "least_direct_gap_eV": 0.29, "density_g_per_cm3": 5.21, "volume_Å3_per_atom": 14.19, "magnetic_order": "antiferromagnetic", "kind_of_order_is_decided_in_this_method": true, "net_moment_μB_per_formula_unit": 0.0, "formation_energy_with_spin_orbit_eV_per_atom": -1.328, "band_gap_with_spin_orbit_eV": 0.27, "dimensions_of_bonding": 3, "is_polar": false, "nearest_neighbours_Å": {"Te–O": 1.88, "Fe–O": 1.91, "Rb–O": 3.04}, "neighbours": {"Rb": "9 O (3 at 3.04, 3 at 3.08 and 3 at 3.43 Å) [9 more O at 3.64 to 3.70 Å]", "Fe": "6 O at 1.91 Å [FeO₆ octahedron]", "Te": "6 O (2 at 1.88 and 4 at 1.95 Å) [TeO₆ octahedron, angles 86 to 94°]", "O1": "1 Te at 1.88 Å, 1 Fe at 1.91 Å (Te–O–Fe 138°) and 1 Rb at 3.04 Å", "O2": "2 Te at 1.95 Å (134° apart) and 2 Rb at 3.08 and 3.43 Å"}, "lowest_mixture_of_other_formulas": [{"formula": "RbTe2O6", "space_group": "C2/m", "share_of_atoms": 0.5, "formation_energy_eV_per_atom": -1.272, "structure_is_by_analogy": true}, {"formula": "RbFeTeO6", "space_group": "P312", "share_of_atoms": 0.5, "formation_energy_eV_per_atom": -1.333, "structure_is_from": "Alexandria"}], "energy_above_that_mixture_meV_per_atom": -37}, "structure": {"cell": {"a": 7.174, "c": 17.195}, "sites": [["Rb", "6c", 0, 0, 0.3694], ["Fe", "3a", 0, 0, 0], ["Te", "9d", 0.5, 0, 0.5], ["O", "18h", 0.1285, 0.8715, 0.939], ["O", "18h", 0.1314, 0.8686, 0.1939]], "relaxed_in": "r²SCAN", "before_relaxation": {"source": "a guess, made by putting other elements into another crystal's structure, and relaxing or resizing it with learned potentials", "space_group": "R-3m", "cell": {"a": 7.132, "c": 16.985}, "sites": [["Rb", "6c", 0, 0, 0.3665], ["Fe", "3a", 0, 0, 0], ["Te", "9d", 0.5, 0, 0.5], ["O", "18h", 0.1277, 0.8723, 0.9404], ["O", "18h", 0.1315, 0.8685, 0.1953]]}}, "notes_on_the_results": {"notes": ["Through its 6 O, Fe shares corners with 6 Te. Through its 6 O, Te shares corners with 2 Fe and 4 Te (Te–O–Te 134°). That count leaves out Rb.", "The formation energy is relative to bcc Rb, ferromagnetic bcc Fe, trigonal Te and O₂ molecules.", "The relaxed crystal is itself among the listed phases, one built by analogy with a form of Rb₂VTe₃O₁₂.", "The starting structure's symmetry leaves electrons in a partly filled degenerate level, so strains that split it were tried too, and led to this state.", "A distortion to a lower symmetry strains the crystal by up to 1.5% and shifts atoms by up to 0.06 Å, which is averaged out in the structure that is given. Before that averaging, Fe has 6 O (2 at 1.82 and 4 at 1.96 Å).", "Spin–orbit coupling changes the gap by at most a third, and on average narrows the direct gaps by under a third of the least one, so the bands are taken not to be inverted by it. Its band edges weren't searched for again with spin–orbit coupling, so its gap with that may be too wide.", "Without a U, the gap in r²SCAN of a compound with moments on an open d shell can be several times too narrow."]}, "run_times": {"relaxation_and_ground_state": ["The learned potential PET-OMat, first guess at the structure, which DFT may not use (18 atoms): 10 s on 4 vCPUs (AMD EPYC).", "Our DFT code, r²SCAN single point, 3 runs (18 atoms): from 9 s (4×4×4 k-mesh, light settings) to 33 s (50 k-points, spin-polarised) on 4 vCPUs (Intel Xeon), summing to 56 s.", "Our DFT code, r²SCAN single point, 18 runs (spin-polarised): from 8 s (36 atoms, 32 k-points, light settings) to 38 s (18 atoms, 4×4×4 k-mesh, light settings) on 16 vCPUs, summing to 4.8 min.", "Our DFT code, r²SCAN relaxation, 4 runs (spin-polarised): from 25 s (18 atoms, 175 k-points, 6 steps) to 1.9 min (18 atoms, 7×7×7 k-mesh, 2 steps) on 16 vCPUs (Intel Xeon), summing to 4.3 min.", "Our DFT code, r²SCAN single point with band energies, 3 runs (36 atoms, spin-polarised): from 20 s (75 k-points, bands at 21 k-points) to 1.9 min (75 k-points, bands at 100 k-points) on 16 vCPUs, summing to 2.7 min.", "Our DFT code, r²SCAN+SOC single point with band energies (36 atoms, 24 k-points, bands at 11 k-points): 91 s on 16 vCPUs (Intel Xeon).", "Together these used 3.7 vCPU-hours."]}}